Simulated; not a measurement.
{"formula": "CsAuTe3", "space_group": "C2/c", "property": "orbital make-up of the electronic states", "method": {"name": "r²SCAN+rVV10, with Löwdin's projections of the states", "program": "our DFT code", "known_error": "In our tests on 61 crystals, our DFT code and VASP agreed within 0.05 eV on a centre and 1 point on a share nine times in ten, but another choice of orbitals often changes a share by 10 to 60% of itself, and typically moves a centre by 0.1 eV, or by 0.3 for an early metal's d and 0.7 for a metal's p."}, "notes": ["Our DFT code projects the states on free atoms' orbitals, made orthogonal by Löwdin's method, and our own script averages over energy, so counts and shares are approximate.", "A shell's centre is the mean energy of the middle 80% of its filled states, over all its element's atoms, and its marks are the means around their 10% and 90% points. Its count includes its share of the bonds, so a formally empty shell has one too.", "Energies are from the valence-band top, and states are counted down to −12 eV, or −17 for Cs 5p, Te 5s and Te 5p. A shell may have gaps between its marks, so its centre is a mean and needn't be a level. Weight in a distant band can pull a mark far out, and the centre too.", "The shares of the highest filled and the lowest empty state are means over any states that are degenerate with them. Those within 0.3 eV can differ, since a flatter band nearby can outweigh that state.", "The rest of the states lies in shells that aren't named, such as most elements' outer s, or in no orbital, as between the atoms. Most metals' empty p shells aren't projected on, so their neighbours' counts and shares take in part of that weight.", "The empty d shell of Cs isn't projected on, so the other atoms' shares take in part of that weight.", "These states are calculated without spin–orbit coupling, which would split Au 5d, Cs 5p and Te 5p.", "The remaining notes are on the crystal's structure and ground state.", "Without spin–orbit coupling, a narrow gap in r²SCAN+rVV10 of a compound of Sb, Te, Hg or Tl can be too wide as well as too narrow."], "values": {"filled_shells": {"Cs 5p": {"electrons_per_atom": 6.0, "centre_eV": -8.53, "lower_mark_eV": -8.6, "upper_mark_eV": -8.4}, "Au 5d": {"electrons_per_atom": 9.7, "centre_eV": -3.77, "lower_mark_eV": -4.9, "upper_mark_eV": -2.3}, "Te 5s": {"electrons_per_atom": 1.9, "centre_eV": -10.97, "lower_mark_eV": -12.5, "upper_mark_eV": -6.8}, "Te 5p": {"electrons_per_atom": 4.3, "centre_eV": -2.38, "lower_mark_eV": -5.5, "upper_mark_eV": -0.6}}, "shares_within_0.3_eV_of_the_valence_band_top_percent": {"Te 5p": 81, "Au 5d": 8, "Te 5s": 3, "the rest": 8}, "shares_within_0.3_eV_of_the_conduction_band_bottom_percent": {"Te 5p": 81, "Te 5s": 6, "Au 5d": 3, "the rest": 10}, "shares_of_the_highest_filled_state_percent": {"Te 5p": 81, "Au 5d": 8, "Te 5s": 2, "the rest": 8}, "shares_of_the_lowest_empty_state_percent": {"Te 5p": 66, "Te 5s": 10, "Au 5d": 9, "the rest": 15}}, "structure": {"cell": {"a": 7.228, "b": 12.937, "c": 8.243, "beta": 103.09}, "sites": [["Cs", "4e", 0, 0.1765, 0.25], ["Au", "4e", 0, 0.451, 0.25], ["Te", "4e", 0, 0.799, 0.25], ["Te", "8f", 0.2324, 0.4319, 0.0506]], "relaxed_in": "r²SCAN+rVV10", "starting_structure": "a calculated one, made by putting other elements into a structure from the Materials Project or the Crystallography Open Database and relaxing it with the learned potential PET-OMat"}, "ground_state": {"method": "r²SCAN+rVV10", "program": "our DFT code", "energy_above_hull_meV_per_atom": 16, "magnetic_order": "none"}, "notes_on_the_results": {"notes": ["The highest energy at which Cs 5p holds most of the states is −8.40 eV, and the next band begins 2.90 eV above that."]}, "run_times": {"this_property": ["Our DFT code, r²SCAN+rVV10 single point with density of states (10 atoms, 48 k-points, 567-point k-mesh for the density of states): 48 s on 16 vCPUs (Intel Xeon)."]}}